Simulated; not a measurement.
{"formula": "Ba2In6Ga3", "space_group": "P-62m", "property": "relaxed structure and formation energy", "method": {"name": "r²SCAN", "program": "dft", "known_error": "On alloys and other crystals with few anions or none in our tests, it missed measured formation enthalpies by 0.05 eV per atom and volumes by 1.5% on average. Its competing phases and elements may have used any of our builds. Put on one zero, their energies agreed within 0.13 meV per atom in nine of ten, but about one magnetic run in fifty ended in another state."}, "notes": ["A learned potential took the relaxation's first steps, and DFT finished it. No distortion of lower symmetry was looked for, except any that an order of spins or orbitals brings, so the crystal may be unstable against one.", "The hull is built from a list of measured and predicted phases of these elements, in the same method. Most of those were relaxed by a learned potential and then loosely by DFT, which in a few left the potential's cell as it was.", "The states at the Fermi level are averaged over about 0.1 eV.", "A label such as In1 counts that element's sites, in the structure's order.", "The formation energy is relative to bcc Ba, tetragonal In and α-Ga.", "Our list of phases has no other structure of this formula, so none was compared."], "structure": {"cell": {"a": 8.412, "c": 4.98}, "sites": [["Ba", "2c", "1/3", "2/3", 0], ["In", "3f", 0.2018, 0, 0], ["In", "3g", 0.6915, 0, 0.5], ["Ga", "3g", 0.3598, 0, 0.5]], "relaxed_in": "r²SCAN", "before_relaxation": {"source": "a calculated one from the Alexandria database", "space_group": "P-62m", "cell": {"a": 8.554, "c": 4.951}, "sites": [["Ba", "2c", "1/3", "2/3", 0], ["In", "3f", 0.2013, 0, 0], ["In", "3g", 0.6954, 0, 0.5], ["Ga", "3g", 0.3656, 0, 0.5]]}}, "values": {"formation_energy_eV_per_atom": -0.403, "energy_above_hull_meV_per_atom": 64, "cohesive_energy_eV_per_atom": 2.86, "band_gap_eV": 0.0, "states_at_fermi_level_per_eV_per_atom": 0.41, "unenhanced_sommerfeld_coefficient_mJ_per_K2_per_mol_of_atoms": 0.96, "density_g_per_cm3": 6.38, "volume_Å3_per_atom": 27.74, "magnetic_order": "none", "dimensions_of_bonding": 3, "is_polar": false, "nearest_neighbours_Å": {"In–Ga": 2.79, "Ba–In": 3.49}, "neighbours": {"Ba": "9 In (3 at 3.49 and 6 at 3.83 Å) and 6 Ga at 3.67 Å", "In1": "2 Ga at 2.82 Å, 6 In (2 at 2.94 and 4 at 3.38 Å) and 2 Ba at 3.49 Å", "In2": "3 Ga (1 at 2.79 and 2 at 2.84 Å), 4 In at 3.38 Å and 4 Ba at 3.83 Å", "Ga": "5 In (1 at 2.79, 2 at 2.82 and 2 at 2.84 Å) and 4 Ba at 3.67 Å"}, "lowest_mixture_of_other_formulas": [{"formula": "BaIn4", "space_group": "I4/mmm", "share_of_atoms": 0.417, "formation_energy_eV_per_atom": -0.513, "structure_is_from": "the Materials Project"}, {"formula": "BaGa4", "space_group": "I4/mmm", "share_of_atoms": 0.341, "formation_energy_eV_per_atom": -0.509, "structure_is_from": "the Materials Project"}, {"formula": "BaIn7", "space_group": "P4/mmm", "share_of_atoms": 0.242, "formation_energy_eV_per_atom": -0.326, "structure_is_by_analogy": true}], "energy_above_that_mixture_meV_per_atom": 64}, "notes_on_the_results": {"notes": ["No moments survive from a start with parallel spins."]}, "run_times": {"relaxation_and_ground_state": ["The learned potential PET-MAD, first guess at the structure, which DFT may not use (11 atoms): 9 s on 4 vCPUs (AMD EPYC).", "r²SCAN single point, 4 runs (11 atoms): from 13 s (175 k-points, light settings) to 24 s (360 k-points) on 4 vCPUs (AMD EPYC), summing to 81 s.", "r²SCAN relaxation (11 atoms, 200 k-points, 7 steps): 15 s on 16 vCPUs (AMD EPYC).", "r²SCAN single point with band energies (11 atoms, 200 k-points, bands at 88 k-points): 17 s on 16 vCPUs (AMD EPYC).", "Together these used 15 vCPU-minutes."]}}